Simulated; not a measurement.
{"formula": "CaFe4As3", "space_group": "Pnma", "property": "Bader charges", "method": {"name": "r²SCAN, with Bader's analysis of the density", "program": "our DFT code", "known_error": "In our tests on over 100 crystals, our DFT code's and VASP's mean charges of an element differed by 0.01 e in the median, and by about 0.3 e at most, in perchlorates, where our DFT code's match a calculation with all the electrons."}, "notes": ["Sites are numbered by element in the order of the structure's list, and are given only where an element's atoms differ by 0.05 e or more.", "A Bader charge is not an oxidation state: in a salt it's usually smaller, and in an alloy it also counts how the atoms share the space.", "Our own script averages the atoms' charges, and gives any maximum of the density on a bond between two like atoms of a non-metal or metalloid to those atoms.", "Electrons between the atoms, as in an electride, count as an atom's unless the density has a maximum there.", "The remaining notes are on the crystal's structure and ground state.", "r²SCAN puts the magnetic metals Cr, Fe and Co too low in energy beside many of their compounds, so one that has been made can seem unstable, most of all where that element is among its competing phases.", "In square sheets of Fe in tetrahedra, r²SCAN gives moments that are too large, and often a gap. Real crystals with such sheets are mostly metals, with smaller moments or, as in FeSe and LiFeAs, no magnetic order.", "r²SCAN can give a metal moments that are too large, or that the real one lacks, and can choose the wrong order."], "structure": {"cell": {"a": 11.844, "b": 3.875, "c": 11.566}, "sites": [["Ca", "4c", 0.1538, 0.25, 0.0766], ["Fe", "4c", 0.1949, 0.25, 0.7927], ["Fe", "4c", 0.1781, 0.25, 0.383], ["Fe", "4c", 0.4368, 0.25, 0.9741], ["Fe", "4c", 0.4739, 0.25, 0.1884], ["As", "4c", 0.1422, 0.25, 0.5921], ["As", "4c", 0.3981, 0.25, 0.7639], ["As", "4c", 0.39, 0.25, 0.3837]], "relaxed_in": "r²SCAN", "starting_structure": "a measured one from the Crystallography Open Database"}, "values": {"mean_charges_e": {"Ca": 1.42, "Fe": 0.42, "As": -1.03}, "charges_of_unlike_sites_e": {"Fe1": 0.47, "Fe2": 0.38, "Fe3": 0.35, "Fe4": 0.48, "As1": -1.02, "As2": -0.96, "As3": -1.12}, "mean_basin_volumes_Å3": {"Ca": 13.7, "Fe": 12.1, "As": 23.6}}, "ground_state": {"method": "r²SCAN", "program": "our DFT code", "energy_above_hull_meV_per_atom": 5, "magnetic_order": "antiferromagnetic"}, "run_times": {"this_property": ["Our DFT code, r²SCAN single point with Bader charges (32 atoms, 162 k-points, spin-polarised): 4.9 min on 16 vCPUs (AMD EPYC)."]}}